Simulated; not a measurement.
{"formula": "SrAg9Al2", "space_group": "I4_1/amd", "property": "electric field gradients and quadrupole couplings", "method": {"name": "r²SCAN", "program": "dft", "known_error": "In our tests on 74 crystals, 83 quadrupole couplings of various elements lay typically 10% from the measured ones, and within 25% four times in five, though small ones can be far off."}, "notes": ["The gradients are for atoms at rest. Vzz is the tensor's principal value of largest size. A coupling is the size of eQVzz/h, for the isotope's tabulated quadrupole moment Q (Stone, IAEA, INDC(NDS)-0833, 2021). A site's number counts its element's sites in the structure's order."], "caution": "Some of these results are doubtful; see the notes after them.", "structure": {"origin_choice": 2, "cell": {"a": 11.254, "c": 7.243}, "sites": [["Sr", "4a", 0, 0.75, 0.125], ["Ag", "4b", 0, 0.25, 0.375], ["Ag", "32i", 0.1221, 0.0461, 0.1869], ["Al", "8d", 0, 0, 0.5]], "relaxed_in": "r²SCAN", "starting_structure": "a calculated one from the Alexandria database"}, "values": {"sites": {"Sr": {"Vzz_1e21_V_per_m2": 0.43, "asymmetry": 0.0, "isotope": "87Sr", "quadrupole_coupling_size_MHz": 3.18, "highest_NQR_line_MHz": 0.53}, "Ag1": {"Vzz_1e21_V_per_m2": 3.66, "asymmetry": 0.0}, "Ag2": {"Vzz_1e21_V_per_m2": -2.88, "asymmetry": 0.25}, "Al": {"Vzz_1e21_V_per_m2": 1.1, "asymmetry": 0.87, "Vzz_axis": "at 74° to its shortest bond (to Ag)", "isotope": "27Al", "quadrupole_coupling_size_MHz": 3.91, "highest_NQR_line_MHz": 1.06}}}, "ground_state": {"method": "r²SCAN", "program": "dft", "energy_above_hull_meV_per_atom": 19, "magnetic_order": "none"}, "notes_on_the_results": {"notes": ["By Löwdin's projections, Al's p orbital along the axis of Vzz holds 0.91 electrons, and the two across it 0.93 each on average. These counts move charge from anions to cations, so they compare only between sites with like neighbours, and to about 0.03 electron. In our tests an imbalance of under 0.2 electron followed the gradient poorly.", "At Sr, Ag1 and Ag2, a coarser mesh of k-points may change the gradient by up to a quarter, or by 0.04 × 10²¹ V/m² where it is small.", "Where the asymmetry is near 1, Vzz's sign and axis say little."]}, "run_times": {"this_property": ["r²SCAN single point with electric field gradients, 2 runs (24 atoms): 17 s (256 k-points) and 42 s (384 k-points) on 16 vCPUs.", "r²SCAN single point (24 atoms, 256 k-points): 38 s on 16 vCPUs (Intel Xeon).", "Together these used 26 vCPU-minutes."]}}